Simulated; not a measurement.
{"formula": "C16H13ClO2S", "space_group": "P-1", "property": "point defect", "of": {"defect": "C vacancy", "site": ["C", "2i", 0.3101, 0.0487, 1.0197]}, "method": {"name": "r²SCAN+rVV10 supercell at one k-point, searched from several starting structures in PBEsol, corrected for its size, and set against HSE06's band edges", "program": "VASP 6.6.1, with our DFT code for the band edges and the permittivity, and pydefect 0.10.1 for the correction"}, "notes": ["The remaining notes are on the crystal's structure and ground state.", "In a crystal of molecules, the gap in r²SCAN+rVV10 was typically 35 to 45% narrower than by G₀W₀ in our tests."], "caution": "Some of these results are doubtful; see the notes after them.", "structure": {"cell": {"a": 8.394, "b": 7.443, "c": 10.994, "alpha": 90, "beta": 96.54, "gamma": 109.34}, "sites": [["C", "2i", -0.0142, 0.245, 0.4682], ["C", "2i", 0.0031, 0.2308, 0.2455], ["C", "2i", 0.0694, 0.8421, 0.8712], ["C", "2i", 0.0867, 0.8325, 0.6537], ["C", "2i", 0.0817, 0.7493, 0.4241], ["C", "2i", 0.0581, 0.3408, 0.6684], ["C", "2i", 0.0757, 0.3859, 0.7936], ["C", "2i", 0.2325, 0.9773, 0.8923], ["C", "2i", 0.248, 0.9718, 0.6743], ["C", "2i", 0.2031, 0.3881, 0.6072], ["C", "2i", 0.2395, 0.4768, 0.8498], ["C", "2i", 0.3101, 0.0487, 1.0197], ["C", "2i", 0.3203, 0.0416, 0.7919], ["C", "2i", 0.3195, 0.0395, 0.3364], ["C", "2i", 0.3662, 0.4789, 0.663], ["C", "2i", 0.3831, 0.5239, 0.7875], ["H", "2i", 0.0332, 0.644, 0.1562], ["H", "2i", -0.0005, 0.2113, 0.0514], ["H", "2i", 0.1266, 0.3418, 0.2593], ["H", "2i", 0.2388, 0.128, 0.0599], ["H", "2i", 0.2201, 1.0181, 0.2597], ["H", "2i", 0.3171, 0.0296, 0.5978], ["H", "2i", 0.3056, 0.1362, 0.4057], ["H", "2i", 0.4415, 0.1421, 1.0218], ["H", "2i", 0.3077, 0.9294, 0.0784], ["H", "2i", 0.4453, 0.1497, 0.8048], ["H", "2i", 0.4457, 0.0936, 0.3066], ["H", "2i", 0.4922, 0.4082, 0.1628], ["H", "2i", 0.5232, 0.4914, 0.3855], ["O", "2i", 0.1598, 0.3288, 0.4867], ["O", "2i", 0.3088, 0.6839, 0.301], ["S", "2i", 0.2987, 0.8122, 0.4026], ["Cl", "2i", 0.268, 0.5378, 1.006]], "relaxed_in": "r²SCAN+rVV10", "starting_structure": "a measured one from the Crystallography Open Database"}, "values": {"host_band_gap_eV": 3.48, "stable_charges": [0], "transition_levels": [], "formation_energy_with_fermi_level_at_valence_band_top_eV": {"0": 1.0}, "formation_energy_with_fermi_level_in_mid_gap_eV": 1.0, "growth_for_these_energies": {"chemical_potentials_from_elements_at_0_K_eV": {"C": 0.0}, "in_equilibrium_with": ["the phases into which the crystal would decompose, in its place", "elemental C", "solid CH₄ from the Materials Project"]}}, "ground_state": {"method": "r²SCAN+rVV10", "program": "our DFT code", "energy_above_hull_meV_per_atom": 219, "magnetic_order": "none"}, "notes_on_the_results": {"notes": ["Charges from +2 to −2 were calculated, in a supercell of 132 atoms whose images lie 9.2 Å apart. There, at one mean-value k-point, away from Γ, VASP relaxed 15 defect structures with PBEsol, and then, with r²SCAN+rVV10, the best at each charge that the defect held. A relaxation stops, often at its first step in the second functional, once it is predicted to gain under 4 meV more in the first or 8 meV in the second, and that gain is counted. One that runs out of steps may have up to 50 meV left. The size correction (after Kumagai and Oba) uses a static permittivity of 2.6 to 4.7 by axis. Of two sites it is on the one that is lowest at a charge of 0, by 0.60 eV in PBEsol. Its other charges were started only there, and on another site its levels may differ. Of the 16 sites that C has, only three were calculated.", "Aligned by the mean electrostatic potential, HSE06's valence-band top lies 0.32 eV below r²SCAN+rVV10's, and its conduction-band bottom 0.32 eV above r²SCAN+rVV10's, whose gap is 2.84 eV with the supercell's settings. Unless it is said below, a deep level stays put while those edges move, so its depth changes by that edge's shift.", "The defect is neutral at every Fermi level, with no level in the gap.", "At a charge of 0, one H atom nearby moves 1.5 Å, and then has 1 H at 0.74 Å, while 2 other H atoms move 1.3 Å, and 4 atoms have between them formed 1 H–H bond of 0.74 Å and 1 C–H bond of 1.08 Å.", "By these energies the crystal can't form from Cl₂, H₂ and O₂ at 1000 K and 1 bar (−1.20 eV for Cl, −0.71 eV for H and −1.10 eV for O), so, of the growths that its competing phases allow, the one that needs the least of those gases is taken, whether or not it is the best. These energies put the crystal 219 meV per atom above its competing phases of other formulas, so it is taken as level with them, which narrows the chemical potentials' range or fixes them.", "It didn't settle on every site, so a lower one may have been missed.", "No growth is in equilibrium with so unstable a crystal. Its own atoms' chemical potentials are on average 0.22 eV higher than those that are used, and one element's may be many times that, which would shift the formation energies, but not the levels.", "Only the nearest neighbours are listed, so longer bonds may be left out. HSE06 often makes so wide a gap too narrow, by a few tenths of an eV or, in the widest, by over 2 eV, so levels may lie further from one edge or both than is given, and one just inside the true gap may be missed. The edges' error also passes into the formation energies of charged states, and of those with a shallow or localised carrier.", "The remaining notes are on the crystal's structure and ground state.", "The crystal's relaxation moved far from the starting structure.", "Its volume ends 6% smaller and its cell's b ends 8% shorter than in the measured structure from which it began. The calculation leaves out thermal and zero-point expansion."], "on_the_method": {"known_error": "This sort of defect wasn't checked systematically, but donors' levels deeper than 0.1 eV were 0.4 eV from measured ones on average, and anion vacancies' 0.6 eV; formation energies were 0.5 eV off for Schottky and Frenkel pairs, nearly all in halides, and a like calculation of neutral oxygen vacancies was 0.8 eV off."}}, "run_times": {"this_property": ["Our DFT code, r²SCAN single point, 2 runs (66 atoms): 13 s (18 k-points) and 26 s (60 k-points) on 16 vCPUs (Intel Xeon).", "Our DFT code, r²SCAN single point with band energies, 4 runs (66 atoms): from 11 s (40 k-points, bands at 4 k-points) to 43 s (18 k-points, bands at 96 k-points) on 16 vCPUs, summing to 91 s.", "Our DFT code, HSE06 single point with band energies (66 atoms, 18 k-points, bands at 2 k-points): 4.5 min on 32 vCPUs (Intel Xeon).", "Our DFT code, r²SCAN DFPT Γ-point phonons, permittivity and Born charges with their ground state (66 atoms, 24 k-points, further k-points of its own for the field's response): 3.0 min on 16 vCPUs (AMD EPYC).", "pydefect, finite-size charge corrections, 11 runs: 2 to 4 s each on 4 vCPUs (AMD EPYC), summing to 33 s.", "Its runs, timed or not, include those on the perfect crystal, and any on an element, but not those behind its hull of competing phases."]}}